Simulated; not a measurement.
{"formula": "ZnRhSnS4", "space_group": "Imma", "property": "magnetic ground state among collinear orders", "method": {"name": "r²SCAN", "program": "dft", "known_error": "On metals with no moment on V to Ni or in an f shell in our tests, it told rightly whether a magnet has a net moment or is an antiferromagnet in 4 of 7, gave moments to 7 of 18 that have no magnetic order, and made weak magnets' moments several times too large. Its competing phases and elements may have used any of our builds. Put on one zero, their energies agreed within 0.13 meV per atom in nine of ten, but about one magnetic run in fifty ended in another state."}, "notes": ["The moments are spins alone, and a site's is that within a sphere whose radius is about 0.4 of its atom's shortest bond.", "A label such as S1 counts that element's sites, in the structure's order.", "The values with spin–orbit coupling rest on a further run, with no atom moved and the spins started along c. All the others leave it out.", "The magnetic orders were compared without spin–orbit coupling, which is strong on Rh, and can change which is lowest."], "caution": "Some of these results are doubtful; see the notes after them.", "values": {"magnetic_order": "antiferromagnetic", "kind_of_order_is_decided_in_this_method": true, "net_moment_μB_per_formula_unit": 0.0, "site_moments_μB": {"Rh": [0.34, -0.34], "S1": [0.03, -0.03]}, "with_spin_orbit": {"sizes_of_spin_moments_μB": {"Rh": 0.35}}, "without_it_on_the_same_k_points": {"sizes_of_spin_moments_μB": {"Rh": 0.35}}, "list_of_orders": [{"order": "the ground state's order (spins opposed in half of the Rh–Rh pairs at 6.27 Å)", "energy_meV_per_magnetic_atom": -4.5}, {"order": "parallel spins (0.1 μB on Rh)", "energy_meV_per_magnetic_atom": 0}, {"order": "no moments", "energy_meV_per_magnetic_atom": 1.1}]}, "structure": {"cell": {"a": 7.377, "b": 7.392, "c": 10.052}, "sites": [["Zn", "4e", 0, 0.25, 0.6349], ["Rh", "4c", 0.25, 0.25, 0.25], ["Sn", "4a", 0, 0, 0], ["S", "8h", 0, 0.0309, 0.2524], ["S", "8i", 0.2463, 0.25, 0.0136]], "relaxed_in": "r²SCAN", "starting_structure": "a calculated one from the Alexandria database"}, "ground_state": {"method": "r²SCAN", "program": "dft", "energy_above_hull_meV_per_atom": 89}, "notes_on_the_results": {"notes": ["By their coarse meshes of k-points, the list's energies can be several meV off.", "Spins are parallel out to 3.69 Å, and opposed in half of the Rh–Rh pairs at 6.24 Å and in half at 7.25 Å. The spins form alternating (011) layers, 6.0 Å apart. Only some starts reach its moments, and DFT often gives such a metal moments that the real one lacks, so this one's may not be real.", "This is the lowest state found from eight collinear starts. The list's distances and energies, per Rh, are from rougher runs with fewer k-points, on the structure relaxed from parallel spins. With the two compared states relaxed and with the full k-points, this state lies 6.7 meV per Rh below parallel spins."]}}